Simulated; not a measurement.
{"formula": "LaSbO", "space_group": "I4/mmm", "property": "optical response and colour of a metal", "method": {"name": "r²SCAN", "program": "dft", "known_error": "In our tests on 21 metals, its reflectance near 633 nm missed the measured one by 4 percentage points in the median, but by 19 to 28 in copper, TiN and AuAl₂, and in an earlier test by 38 in VN."}, "notes": ["The spectrum is that of independent particles, without local fields or spin–orbit coupling. The free electrons' damping isn't calculated, but taken as 0.1 eV. The transitions between bands are smeared by 0.1 eV, and their lifetimes, which would smooth peaks and dips, are left out.", "r²SCAN misplaces the f levels of La, so the transitions from or to them are unreliable.", "The lowest plasmon is taken as the first energy at which ε₁ rises through zero with an ε₂ under 2, or under 5 if that zero is sharp. The strongest peak of energy loss can lie far higher. Over 8 eV ε₁ often grazes zero, so the plasmon can be many eV wide, and another zero could have counted. Its energy hasn't been tested against measurement."], "structure": {"cell": {"a": 4.296, "c": 15.707}, "sites": [["La", "4e", 0, 0, 0.1776], ["Sb", "4c", 0, 0.5, 0], ["O", "4d", 0, 0.5, 0.25]], "relaxed_in": "r²SCAN", "starting_structure": "a calculated one from the Open Quantum Materials Database"}, "values": {"unscreened_plasma_energy_of_free_electrons_eV": 5.43, "least_unscreened_plasma_energy_over_polarisations_eV": 0.82, "polarisation_of_plasmon_and_onset": "across c", "lowest_plasmon_eV": 13.41, "interband_onset_eV": null, "reflectance_percent": {"450 nm": 41, "550 nm": 43, "633 nm": 64, "650 nm": 65}, "permittivity_at_633_nm": {"ε1": -2.9, "ε2": 1.8}, "dip_in_reflectance": {"wavelength_nm": 470, "reflectance_percent": 38}, "interband_ε2": {"0.5 eV": 5.1, "0.75 eV": 5.8, "1 eV": 13, "1.25 eV": 6.7, "1.5 eV": 3.0, "2 eV": 1.4, "3 eV": 4.1, "5 eV": 4.7}, "plasmonic_quality_−ε1/ε2_at_633_nm": 1.6, "colour_CIELAB": {"L*": 75, "a*": 12, "b*": 9, "C*": 15}, "sunlight_absorbed_by_an_opaque_piece_percent": 42, "daylight_through_a_10_nm_film_percent": 56, "width_of_hyperbolic_range_eV": 1.85, "absorption_of_a_small_sphere_in_water_um2_per_um3": {"400 to 700 nm": 33, "700 to 1350 nm": 1.7}, "mean_interband_ε2_from_800_to_2500_nm": 7.0}, "ground_state": {"method": "r²SCAN", "program": "dft", "energy_above_hull_meV_per_atom": 17, "magnetic_order": "none"}, "notes_on_the_results": {"notes": ["A reflectance is a flat surface's at normal incidence, and the colour is that of its mirror reflection in daylight. They and ε are means over polarisations. The film is free-standing, and the sunlight is AM1.5G. The sphere is far smaller than the wavelength, and a value for a range is a mean over photon energy. The dip is the lowest clear local minimum from 390 to 750 nm, and its place is only rough.", "The crystal is so anisotropic that the film is calculated from the whole tensor of ε, and not from its mean. The film's value is the daylight that passes through flat grains which are much wider than the wavelength, averaged over all their orientations, for unpolarised light that falls face on. A single crystal 10 nm thick would pass 43 to 69%, depending on its orientation. A film whose grains are far smaller than its thickness would pass 55%, by Bruggeman's effective medium. We haven't tested either model of the grains against a measured film, and grains of a size between them can give a value outside both.", "The free electrons' plasma energy is 5.43 eV (6.6 across c and 0.8 along c). The plasmon is given for light polarised across c, where the crystal conducts best. That polarisation's ε₁ first rises through zero at 3.81 eV, but with an ε₂ of 3.1 that is too damped to count as a plasmon. With such a loss a zero counts only if its width is under a fifth of its energy, and this one's width is 1.90 eV. The lowest zero that is sharp, or has little loss, is the plasmon at 13.41 eV.", "Up to 8 eV, the mean ε₂ of the transitions between bands has 5 peaks, of which the lowest in energy and the most prominent are 14 at 1.0 eV, 5.9 at 2.8 eV, 7.1 at 5.5 eV and 7.1 at 6.7 eV. For light polarised across c, the ε₂ of the transitions between bands is already over 1 at 0.3 eV, the lowest energy that is looked at, so no onset is given. A clear window, in which it stays under 1 just above the plasmon, is looked for only where the plasmon lies under 5 eV.", "At 633 nm, by axis, ε is −8.7 + 2.7i across c and 8.8 + 0.15i along c. Depending on the polarisation, it reflects 84% across c and 25% along c, a contrast of 59 points.", "Between 0.5 and 5 eV, a small sphere of it in water absorbs with its most prominent peak at 3.08 eV, where its cross-section for each volume is 59 μm² per μm³ and ε is −2.5 + 3.6i for the polarisation that absorbs most. The sphere's plasmon needs ε₁ near −3.5 and a small ε₂.", "From 0.34 eV to 2.19 eV the crystal is hyperbolic: ε₁ is negative for one polarisation and positive for another, and in both larger in size than ε₂. The loss matters least at 0.55 eV, where ε is −146 + 33i across c and 5.2 + 0.44i along c. Its lower end is set by the positive ε₁, and just beyond it ε is 1.6 + 1.7i along c. Its upper end is set by the negative ε₁, and just beyond it ε is −3.7 + 3.8i across c.", "The remaining notes are on the crystal's structure and ground state.", "Another structure of this formula, one from Alexandria in space group C2/m, lies 8 meV per atom below the crystal."]}, "run_times": {"this_property": ["r²SCAN single point with independent-particle optics (6 atoms, 400 k-points, 200-point k-mesh for the optics, 98 bands, k·p interpolation between the k-points): 1.8 min on 4 vCPUs (Intel Xeon)."]}}